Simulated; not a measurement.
{"formula": "Ta2Mo", "space_group": "I4/mmm", "property": "plasma frequency and Fermi velocity", "method": {"name": "r²SCAN", "program": "The DFT code and BoltzTraP2 26.3.1", "known_error": "In our tests on 28 metals, its plasma frequencies missed the measured ones by 13% in the median and were mostly too high, most of all in the magnets Fe and FeSn, at 1.7 and 2.6 times the measured."}, "notes": ["BoltzTraP2 interpolated the bands from 338 irreducible k-points. The sums over the Fermi surface are at 300 K, without spin–orbit coupling. The plasma frequency is Drude's, unscreened. All electrons are taken to have one mean free path λ, which isn't calculated. Correlations that make electrons heavier are left out."], "structure": {"cell": {"a": 3.231, "c": 9.835}, "sites": [["Ta", "4e", 0, 0, 0.3409], ["Mo", "2a", 0, 0, 0]], "relaxed_in": "r²SCAN", "starting_structure": "a calculated one from the Alexandria database"}, "values": {"plasma_frequency_eV": 6.7, "rms_fermi_velocity_1e5_m_per_s": 5.59, "resistivity_times_mean_free_path_1e-16_ohm_m2": 6.93, "lowest_plasma_frequency_eV": 5.05, "highest_plasma_frequency_eV": 7.38, "resistivity_times_mean_free_path_along_best_axis_1e-16_ohm_m2": 5.73, "resistivity_times_mean_free_path_along_worst_axis_1e-16_ohm_m2": 11.9}, "ground_state": {"method": "r²SCAN", "program": "dft", "energy_above_hull_meV_per_atom": 0, "magnetic_order": "none"}, "notes_on_the_results": {"notes": ["The plasma frequency is 7.38 eV in the ab plane and 5.05 along c, with a root mean square of 6.70.", "The resistivity times λ is 5.73 × 10⁻¹⁶ Ω m² in the ab plane and 11.9 along c, with a harmonic mean of 6.93."]}, "run_times": {"this_property": ["r²SCAN single point with band energies, 3 runs (3 atoms, 864 k-points): from 5 s (bands at 320 k-points) to 9 s (bands at 338 k-points) on 4 vCPUs (AMD EPYC), summing to 20 s.", "BoltzTraP2, band interpolation and Boltzmann transport, 2 runs (3 atoms, 5 bands): 13 s (153 irreducible k-points) and 14 s (338 irreducible k-points) on 4 vCPUs (AMD EPYC).", "Together these used 3.1 vCPU-minutes."]}}